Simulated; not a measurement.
{"formula": "Y2In3UTe6", "space_group": "C2/m", "property": "a calculation that gave no result", "of": {"calculation": "an absorption spectrum", "settings": {"gap": "HSE06", "wavelength": 589, "thickness": 500}}, "method": {"name": "an absorption spectrum, for the crystal as relaxed in r²SCAN+rVV10", "program": "dft"}, "notes": ["The remaining notes are on the crystal's structure and ground state.", "A partly filled 5f shell has several states in r²SCAN, and a calculation can end in one that is up to 0.1 eV per atom above the lowest, with another gap and another ranking of the magnetic orders.", "The ground state's moments on uranium are the spins alone, without the orbital moments that spin–orbit coupling brings. The real moments on uranium, and their order, may be quite different, or they may vanish.", "The ground state's band edges weren't searched for again with spin–orbit coupling, so its gap with that may be too wide. The ground state's two gaps alone don't show whether spin–orbit coupling has inverted the bands.", "r²SCAN+rVV10 can choose the wrong magnetic order, or give one to a crystal that really has none."], "caution": "The crystal's structure or ground state is in some doubt; see the notes after the results.", "structure": {"cell": {"a": 7.638, "b": 13.223, "c": 8.432, "beta": 107.57}, "sites": [["Y", "4g", 0, 0.167, 0], ["In", "2c", 0, 0, 0.5], ["In", "4h", 0, 0.3352, 0.5], ["U", "2b", 0, 0.5, 0], ["Te", "4i", 0.2341, 0, 0.2219], ["Te", "8j", 0.2446, 0.3302, 0.2241]], "relaxed_in": "r²SCAN+rVV10", "starting_structure": "a calculated one from the Alexandria database"}, "ground_state": {"method": "r²SCAN+rVV10", "program": "dft", "energy_above_hull_meV_per_atom": 36, "magnetic_order": "antiferromagnetic"}, "notes_on_the_results": {"notes": ["It was stopped before it finished.", "The remaining notes are on the crystal's structure and ground state.", "In r²SCAN+rVV10, a gap as narrow as this crystal's is often half the real one, or less."]}, "run_times": {"this_calculation": ["r²SCAN+rVV10 single point with independent-particle optics, with its SCF unconverged, 2 runs (24 atoms, 48 k-points, 183 empty bands, spin-polarised): 8.3 to 12 min each on 16 vCPUs.", "r²SCAN+rVV10 single point with independent-particle optics, unfinished (24 atoms, 48 k-points, 183 empty bands, spin-polarised): 5.0 h on 32 vCPUs (Intel Xeon).", "Together these used 165 vCPU-hours."]}}